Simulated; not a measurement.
{"formula": "C18H16FN", "space_group": "P-1", "property": "relaxed structure and formation energy", "method": {"name": "r²SCAN+rVV10", "program": "dft", "known_error": "On molecular and organic crystals with hydrogen in our tests, none with a Hubbard U, it put 14 formation energies 0.1 eV per atom below their measured enthalpies, and made volumes 5% too small, on average. Its competing phases and elements may have used any of our builds. Put on one zero, their energies agreed within 0.13 meV per atom in nine of ten, but about one magnetic run in fifty ended in another state."}, "notes": ["The hull is built from a list of measured and predicted phases of these elements, in the same method. Most of those were relaxed by a learned potential and then loosely by DFT, which in a few left the potential's cell as it was.", "The formation energy leaves out zero-point energy, which matters with so much hydrogen, and in our tests those of compounds rich in N–H bonds lay 0.06 to 0.19 eV per atom below their measured enthalpies.", "The cohesive energy is relative to free atoms, and not to free molecules.", "An organic compound can lie far above the hull and still keep, since its bonds change only over high barriers.", "The groups are judged by their atoms' distances, and leave out bonds to metals.", "A label such as C1 counts that element's sites, in the structure's order.", "The formation energy is relative to graphite, H₂ molecules, N₂ molecules and F₂ molecules.", "Our list of phases has no other structure of this formula, so none was compared.", "In a crystal of molecules, the gap in r²SCAN+rVV10 was typically 35 to 45% narrower than by G₀W₀ in our tests."], "structure": {"cell": {"a": 8.635, "b": 9.521, "c": 9.567, "alpha": 108.84, "beta": 100.36, "gamma": 114.41}, "sites": [["C", "2i", 0.0256, 0.1159, 0.2704], ["C", "2i", 0.028, 0.2051, 0.4187], ["C", "2i", 0.1081, 0.7642, 0.3708], ["C", "2i", 0.1118, 0.8693, 0.5291], ["C", "2i", 0.119, 0.0505, 0.8239], ["C", "2i", 0.1726, 0.6396, 0.3832], ["C", "2i", 0.1934, 0.5414, 0.2299], ["C", "2i", 0.232, 0.6357, 0.1284], ["C", "2i", 0.244, 0.7967, 0.1725], ["C", "2i", 0.2557, 0.0361, 0.6289], ["C", "2i", 0.261, 0.5651, 0.9907], ["C", "2i", 0.2602, 0.1287, 0.777], ["C", "2i", 0.2829, 0.8807, 0.0762], ["C", "2i", 0.3008, 0.6489, 0.8958], ["C", "2i", 0.311, 0.8077, 0.9394], ["C", "2i", 0.3564, 0.5266, 0.2949], ["C", "2i", 0.3584, 0.7275, 0.5176], ["C", "2i", 0.4465, 0.6298, 0.4495], ["H", "2i", 0.0341, 0.3132, 0.7127], ["H", "2i", 0.069, 0.5436, 0.4055], ["H", "2i", 0.0705, 0.4146, 0.1566], ["H", "2i", 0.1314, 0.1742, 0.2276], ["H", "2i", 0.141, 0.3354, 0.4947], ["H", "2i", 0.198, 0.9706, 0.3166], ["H", "2i", 0.251, 0.4404, 0.9578], ["H", "2i", 0.2901, 1.0043, 0.1096], ["H", "2i", 0.322, 0.5902, 0.7887], ["H", "2i", 0.3404, 0.8757, 0.8673], ["H", "2i", 0.3426, 0.7237, 0.6274], ["H", "2i", 0.3671, 0.0957, 0.592], ["H", "2i", 0.3735, 0.2575, 0.8554], ["H", "2i", 0.3974, 0.4478, 0.2188], ["H", "2i", 0.4416, 0.8642, 0.5475], ["H", "2i", 0.4278, 0.3533, 0.481], ["N", "2i", 0.223, 0.8746, 0.3123], ["F", "2i", 0.1224, 0.1408, 0.9679]], "relaxed_in": "r²SCAN+rVV10", "before_relaxation": {"source": "a measured one from the Crystallography Open Database", "space_group": "P-1", "cell": {"a": 8.719, "b": 9.743, "c": 9.75, "alpha": 110.31, "beta": 99.08, "gamma": 112.93}, "sites": [["C", "2i", 0.0172, 0.1121, 0.2707], ["C", "2i", 0.0183, 0.2004, 0.4174], ["C", "2i", 0.1181, 0.7634, 0.3723], ["C", "2i", 0.1194, 0.8674, 0.5301], ["C", "2i", 0.1235, 0.0459, 0.8223], ["C", "2i", 0.183, 0.6398, 0.379], ["C", "2i", 0.2008, 0.5417, 0.2239], ["C", "2i", 0.2358, 0.6334, 0.1241], ["C", "2i", 0.2476, 0.7914, 0.1717], ["C", "2i", 0.2589, 0.0274, 0.6294], ["C", "2i", 0.2614, 0.5624, 0.9848], ["C", "2i", 0.2615, 0.1173, 0.776], ["C", "2i", 0.285, 0.8731, 0.0782], ["C", "2i", 0.299, 0.6442, 0.893], ["C", "2i", 0.3102, 0.8001, 0.9403], ["C", "2i", 0.3599, 0.5219, 0.2799], ["C", "2i", 0.3658, 0.721, 0.5051], ["C", "2i", 0.4486, 0.621, 0.4299], ["H", "2i", 0.01, 0.3043, 0.7016], ["H", "2i", 0.0917, 0.5541, 0.3997], ["H", "2i", 0.0932, 0.4333, 0.1606], ["H", "2i", 0.111, 0.1569, 0.2322], ["H", "2i", 0.121, 0.3141, 0.4865], ["H", "2i", 0.205, 0.953, 0.319], ["H", "2i", 0.2542, 0.4525, 0.9529], ["H", "2i", 0.2904, 0.9811, 0.1124], ["H", "2i", 0.3152, 0.5906, 0.7954], ["H", "2i", 0.338, 0.8642, 0.8806], ["H", "2i", 0.352, 0.7171, 0.6038], ["H", "2i", 0.355, 0.0756, 0.5965], ["H", "2i", 0.362, 0.2291, 0.848], ["H", "2i", 0.394, 0.4501, 0.2042], ["H", "2i", 0.4378, 0.8406, 0.53], ["H", "2i", 0.441, 0.3634, 0.5139], ["N", "2i", 0.2295, 0.8702, 0.3142], ["F", "2i", 0.1254, 0.1346, 0.9664]]}}, "values": {"formation_energy_eV_per_atom": -0.067, "energy_above_hull_meV_per_atom": 201, "cohesive_energy_eV_per_atom": 5.12, "band_gap_eV": 3.26, "gap_is_direct": true, "least_direct_gap_eV": 3.26, "density_g_per_cm3": 1.4, "volume_Å3_per_atom": 8.77, "magnetic_order": "none", "covalent_groups_of_non_metals_per_formula_unit": {"C18H16FN": 1}, "dimensions_of_bonding": 0, "is_polar": false, "nearest_neighbours_Å": {"H–N": 1.01, "C–H": 1.08, "C–C": 1.33, "C–F": 1.36, "C–N": 1.39}, "neighbours": {"C1, C2, C10, C11, C12, C13, C14 and C15": "1 H at 1.08 to 1.09 Å and 2 C at 1.38 to 1.40 Å (C–C–C 118 to 122°)", "C3": "1 H at 1.10 Å, 1 N at 1.46 Å and 2 C at 1.51 and 1.53 Å", "C4 and C8": "3 C at 1.39 to 1.51 Å", "C5": "1 F at 1.36 Å and 2 C at 1.38 and 1.39 Å", "C6 and C7": "1 H at 1.09 to 1.10 Å and 3 C at 1.51 to 1.55 Å", "C9": "1 N at 1.39 Å and 2 C at 1.40 Å", "C16 and C18": "1 H at 1.08 to 1.09 Å and 2 C (1 at 1.33 and 1 at 1.50 to 1.51 Å) (C–C–C 112°)", "C17": "2 H at 1.09 and 1.10 Å (106° apart) and 2 C at 1.50 and 1.54 Å (C–C–C 103°)", "H1, H2, H3, H4, H5, H7, H8, H9, H10, H11, H12, H13, H14, H15 and H16": "1 C at 1.08 to 1.10 Å", "H6": "1 N at 1.01 Å", "N": "1 H at 1.01 Å and 2 C at 1.39 and 1.46 Å (C–N–C 118°)", "F": "1 C at 1.36 Å"}, "lowest_mixture_of_other_formulas": [{"formula": "CH4", "space_group": "I-43m", "share_of_atoms": 0.417, "formation_energy_eV_per_atom": -0.258, "structure_is_from": "the Materials Project"}, {"formula": "C", "share_of_atoms": 0.417}, {"formula": "NH4F", "space_group": "P-43m", "share_of_atoms": 0.167, "formation_energy_eV_per_atom": -0.962, "structure_is_from": "our own calculations"}], "energy_above_that_mixture_meV_per_atom": 201}, "measured": ["Measured at 173 K: a = 8.719 Å, b = 9.743 Å, c = 9.750 Å, α = 110.31°, β = 99.08° and γ = 112.93° (Imrich et al., The Journal of organic chemistry, 2015; COD 4030673). The relaxed volume is 6.2% smaller. In the measured cell, the relaxed fractional coordinates put every atom but H within 0.19 Å of its measured place, and every H within 0.29 Å. A measured place of H is often rough, above all where it was found with X-rays, which hardly see H and put it too near the atom that it is bonded to."], "notes_on_the_results": {"notes": ["DFT reaches this structure both by itself and after a learned potential has taken the relaxation's first steps. No distortion of lower symmetry was looked for, except any that an order of spins or orbitals brings, so the crystal may be unstable against one.", "Its volume ends 6% smaller than in the measured structure from which it began. The calculation leaves out thermal and zero-point expansion.", "The strongest bonds, judged by their lengths, form separate C₁₈H₁₆NF groups, and the shortest contact between those is H–H at 2.28 Å. Between atoms other than H it is F–F at 2.98 Å.", "The NH₄F in the mixture lies 11 meV per atom below a measured form, which is in space group P6_3mc (COD 2107259).", "No moments survive from a start with parallel spins.", "The band gap is direct, at the zone-boundary point k = (0, 0, 0.5). The valence bands are as high at the zone-boundary point k = (0.5, −0.5, 0.5), to within 0.01 eV. Here k is in the reciprocal axes of the conventional cell."]}, "run_times": {"relaxation_and_ground_state": ["The learned potential PET-MAD, first guess at the structure, which DFT may not use (72 atoms): 69 s on 4 vCPUs (AMD EPYC).", "r²SCAN+rVV10 single point, 2 runs (72 atoms, 18 k-points, spin-polarised): 11 to 20 s each on 16 vCPUs.", "r²SCAN+rVV10 relaxation, 4 runs (72 atoms): from 14 s (12 k-points, 6 steps) to 49 s (64 k-points, 2 steps) on 16 vCPUs, summing to 2.1 min.", "r²SCAN+rVV10 single point with band energies, 2 runs (72 atoms, 18 k-points): 12 s (bands at 14 k-points) and 25 s (bands at 80 k-points) on 16 vCPUs (AMD EPYC).", "Together these used 56 vCPU-minutes."]}}